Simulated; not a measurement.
{"material": "amorphous Y₃₉Hf₃₁Zr₃₀ oxide", "nominal_atomic_percent": {"Hf": 11.05, "O": 64.35, "Y": 13.9, "Zr": 10.7}, "how_its_cells_were_made": "The learned potential PET-MAD-S 1.6 cooled 6 melts of about 100 atoms (starting temperature 4300 to 4500 K) at 96 to 290 K/ps, with its pressure corrected to DFT's, to 45% of their starting temperature, and then to 300 K in a few ps. VASP, in r²SCAN+rVV10 without spin, then relaxed each glass's atoms and volume at 0 K. Springs kept the hot anions from pairing. So fast a quench leaves more disorder than a real glass has, and the composition may really crystallise or unmix.", "cell": "Number 3 of 6. One cell's values scatter about the glass's.", "atoms_in_the_cell": {"Hf": 11, "O": 63, "Y": 14, "Zr": 10}, "structure": {"method": "A learned potential's quench, last relaxed in r²SCAN+rVV10 by our DFT code.", "cubic_cell_side_angstrom": 10.839, "positions_angstrom": {"Hf": [[0.74, 6.05, 0.65], [3.46, 5.29, 2.53], [9.11, 6.78, 2.89], [9.69, 0.09, 8.22], [6.84, 0.99, 5.87], [0.89, 3.89, 8.81], [3.78, 1.46, 3.57], [4.24, 8.24, 8.12], [8.64, 2.55, 3.56], [9.68, 9.3, 0.38], [1.59, 9.38, 6.39]], "O": [[0.34, 7.94, 10.55], [8.52, 8.01, 1.35], [3.08, 9.27, 0.47], [10.17, 5.76, 4.4], [5.78, 1.3, 7.58], [2.49, 3.19, 7.66], [10.44, 5.42, 9.75], [6.43, 9.71, 0.28], [8.07, 10.45, 6.98], [5.8, 7.35, 5.17], [2.08, 4.95, 4.36], [8.86, 10.77, 1.6], [4.84, 7.32, 9.95], [6.27, 8.35, 7.75], [8.76, 9.45, 9.41], [5.58, 1.45, 10.17], [7.37, 2.14, 2.12], [3.35, 3.45, 10.41], [0.39, 9.82, 1.72], [5.01, 5.3, 1.1], [2.79, 0.91, 10.57], [7.94, 2.48, 6.67], [1.52, 4.41, 1.83], [3.35, 10.35, 3.73], [2.2, 0.35, 7.57], [4.97, 0.92, 1.94], [9.0, 8.52, 4.07], [8.23, 4.5, 8.38], [10.55, 2.84, 5.07], [5.8, 4.52, 6.46], [8.24, 1.23, 9.23], [4.09, 6.15, 7.8], [1.1, 8.89, 4.4], [7.97, 4.14, 4.42], [1.77, 1.64, 2.65], [0.47, 7.12, 2.44], [1.23, 7.32, 6.36], [0.25, 4.97, 7.3], [5.45, 1.74, 4.63], [2.27, 8.39, 8.43], [8.37, 0.73, 4.31], [7.74, 3.32, 10.69], [1.94, 5.56, 9.56], [9.63, 5.45, 1.35], [4.42, 10.1, 9.08], [4.68, 4.93, 4.11], [0.02, 9.32, 7.78], [5.55, 4.2, 9.25], [7.18, 6.29, 2.89], [5.32, 8.9, 2.44], [10.6, 0.18, 10.11], [3.18, 7.21, 3.65], [0.41, 2.93, 10.57], [2.53, 2.47, 5.0], [10.19, 2.64, 2.38], [7.95, 6.3, 6.26], [3.63, 8.98, 6.24], [7.39, 6.52, 10.09], [6.27, 9.99, 4.84], [2.72, 6.52, 1.01], [10.72, 2.13, 7.93], [0.34, 0.14, 5.69], [3.75, 3.18, 2.28]], "Y": [[1.69, 9.96, 9.79], [10.29, 10.26, 3.66], [3.67, 4.57, 6.14], [3.86, 1.63, 8.72], [6.9, 10.66, 2.62], [6.49, 6.03, 8.03], [5.65, 3.0, 0.89], [0.48, 7.06, 8.38], [7.63, 8.49, 5.88], [2.15, 8.7, 2.26], [6.74, 10.26, 8.97], [9.22, 4.4, 6.31], [6.27, 7.45, 0.98], [9.31, 1.76, 0.41]], "Zr": [[4.59, 10.5, 0.38], [2.09, 2.51, 0.79], [6.48, 5.48, 4.73], [1.07, 6.75, 4.49], [7.04, 2.79, 8.59], [1.01, 3.3, 3.61], [3.96, 5.5, 10.01], [8.6, 5.1, 10.43], [4.6, 8.75, 4.37], [1.19, 1.77, 6.44]]}}, "density": {"method": "The volume that VASP's r²SCAN+rVV10 gave after the learned potential's quench.", "known_error": "It was 4% from the measured density (root mean square) in 45 oxide glasses and dense films.", "g_per_cm3": 6.69}, "thermal_conductivity": {"method": "Calculated by the harmonic theory of Allen and Feldman, in r²SCAN+rVV10 without spin, by our plane-wave PAW DFT code. That relaxed the cell's atoms again at its volume, to 0.003 eV/Å, and found its force constants by perturbation theory, at 500 eV and Γ. They were interpolated to 4×4×4 wavevectors, with the long-ranged forces of the Born charges. A mode's diffusivity sums its couplings to the others by the heat flux, and we gave that sum's delta function a Gaussian's standard deviation of 1.1 meV, which is four spacings of the lower half of the modes. The modes have Bose–Einstein statistics, and the structure is frozen at every temperature. Anharmonicity, the long free paths of sound waves, any electrons' heat and a film's interfaces are left out.", "known_error": "It usually reads low, and it failed its check on films. For about 55 bulk oxide glasses at room temperature, it gave a median 0.8 of the measured value, and 0.65 to 1.1 for eight in ten. About a quarter of those were measured as diffusivities, which we multiplied by our own heat capacities. For 19 oxide and nitride films the median was 0.8 too, but that range was 0.5 to 1.6, and it predicted the changes between one laboratory's films no better than assuming none. In–Zn and In–Ga–Zn oxides read 0.45 to 0.75, and no oxide of Hf or Zr could be checked. Other temperatures are nearly unchecked, and the cold values can be much lower still, as Si₃N₄'s was at 100 K.", "cautions": ["Some of these results are doubtful; see the notes after them."], "at_300_k_w_per_m_k": 0.907, "along_x_y_and_z_at_300_k_w_per_m_k": [0.878, 0.866, 0.976], "by_temperature_w_per_m_k": {"100 K": 0.456, "150 K": 0.636, "200 K": 0.762, "250 K": 0.848, "300 K": 0.907, "400 K": 0.978, "500 K": 1.02, "600 K": 1.04}, "notes_on_the_results": {"cautions": ["In this cell, the Bragg reflections are near or over our limit for a glass, so there may be some crystalline order."]}}, "dielectric_response": {"method": "Perturbation theory in r²SCAN+rVV10 by our DFT code, on a shifted 2×2×2 mesh, with the ions' part from the harmonic modes at Γ. One soft mode can dominate that part in a cell.", "known_error": "These weren't themselves checked against measurements. In 356 oxide cells both constants were a median 2% above those of a method in VASP, whose static constant erred by about 25% against measured oxides. That one was 1.6 to 1.8 times too high for five of nine films with much La or Zr, and only 0.4 to 0.6 of the four highest measured constants, those of Nb₂O₅, SrTa₂O₆, LaLuO₃ and a bismuth borate.", "electronic_dielectric_constant": 4.29, "static_dielectric_constant": 22.7, "mean_born_charges_e": {"Hf": 4.96, "O": -2.51, "Y": 3.85, "Zr": 4.95}}, "notes_on_the_results": {"remarks": ["2 of the 6 melts showed Bragg peaks at first, and ended amorphous only when cooled again, faster."]}, "run_times": ["r²SCAN+rVV10 relaxation, perturbation theory with a field and Allen–Feldman sums in our DFT code (98 atoms): 787 s on 16 vCPUs (AMD EPYC)."]}